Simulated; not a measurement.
{"formula": "MoSe2", "space_group": "P6_3/mmc", "property": "a dopant's or impurity's charge states, levels and formation energy", "of": {"defect": "As on Se's site"}, "series": ["Guests on Se's site in MoSe2 (P6_3/mmc)", "As on Se's site in different crystals"], "results": {"r²SCAN+rVV10": {"method": {"name": "r²SCAN+rVV10 supercell at one k-point, searched from several starting structures in PBEsol, corrected for its size, and set against HSE06's band edges, with the energies of the states that are stable or nearly so from a larger supercell of 114 atoms at four k-points", "program": "VASP 6.6.1 for the supercells and the alignment of the band edges, and our DFT code for the host's permittivities, gap in HSE06 and competing phases, with our own scripts for the search, the relaxations and the size correction", "known_error": "As it's run here, 23 levels of single acceptors were 0.20 eV from measured ones on average, or 48% of their mean depth, and mostly too deep. It gave no value for 1 more, which may be the harder ones. The tests of the method as it's run here weren't blind: the calculation, and our rules for which values count, were refined after results on those cases had been seen, though nothing was fitted to them. With earlier builds and no larger supercell, a blind test missed our pass mark on 15 acceptors, whose depths were 0.20 eV from measured ones on average (75% of the mean depth), and mostly too large. Formation energies were checked only for 8 interstitial 3d metals in Si, and were 0.43 eV (16%) from measured ones on average, and mostly too low.", "formation_energies": "They are VASP's, all raised by 0.01 eV, which is our DFT code's difference from it on single points at a charge of −1, each with its own elements. That is because VASP's PAW files here are lighter."}, "values": {"host_band_gap_in_HSE06_eV": 1.39, "stable_charges": [0, -1], "transition_levels": [{"charges": "0/-1", "rests_on": "a hydrogen-like model with r²SCAN's band mass", "above_valence_band_eV": 0.08, "below_conduction_band_eV": 1.31, "kind": "shallow acceptor"}], "formation_energy_with_fermi_level_at_valence_band_top_eV": {"0": 1.0, "-1": 1.08}, "formation_energy_with_fermi_level_in_mid_gap_eV": 0.39, "growth_for_these_energies": {"favours_the_defect": "most", "chemical_potentials_from_elements_at_0_K_eV": {"As": -0.19, "Se": -0.87}, "in_equilibrium_with": ["solid MoAs₂ from the Materials Project"]}}, "bader_charges": {"method": "Bader's partition of r²SCAN+rVV10's density in our DFT code, on VASP's structures and spins, in units of e. They are usually much smaller than formal charges.", "by_the_cell's_charge": {"−1": {"guest": -0.41, "atom_that_it_replaces": -0.53, "nearest_neighbours": [{"element": "Mo", "count": 3, "mean_charge": 0.99, "in_the_perfect_crystal": 1.07}]}}}, "second_code": {"method": "Our DFT code repeated the stable states in r²SCAN+rVV10 as single points on VASP's structures and spins, with its own PAW files and its own energies of the elements. It then searched each for a lower electronic state, with the spin free and the atoms held. The structures, the band edges, any change in a larger supercell and any hydrogen-like estimate are taken from the first calculation, so those aren't checked.", "formation_energy_from_the_elements_in_mid_gap": {"VASP_eV": 1.06, "dft_eV": 1.07, "difference_as_percent": 1.3}, "search_by_charge": {"−1": "It found no state more than 0.05 eV lower."}}}, "HSE06": {"method": {"name": "HSE06 supercell at one k-point, with the atoms relaxed from where r²SCAN+rVV10 left them after a search in PBEsol, and corrected for its size, with r²SCAN+rVV10's changes of energy in a larger supercell of 114 atoms at four k-points", "program": "Our DFT code, after the semilocal runs in VASP 6.6.1, with our own scripts for the search, the relaxations and the size correction", "known_error": "As it's run here, 22 levels of single acceptors were 0.12 eV from measured ones on average, or 29% of their mean depth. It gave no value for 2 more, which may be the harder ones. The tests of the method as it's run here weren't blind: the calculation, and our rules for which values count, were refined after results on those cases had been seen, though nothing was fitted to them."}, "values": {"host_band_gap_eV": 1.41, "stable_charges": [0, -1], "transition_levels": [{"charges": "0/-1", "above_valence_band_eV": 0.12, "below_conduction_band_eV": 1.3, "doubt": "Its hole may be widely spread, which in so small a cell makes it too deep"}]}}, "DD-RSH-CAM": {"method": {"name": "DD-RSH-CAM supercell at one k-point, with the atoms relaxed from where r²SCAN+rVV10 left them after a search in PBEsol, and corrected for its size, with r²SCAN+rVV10's changes of energy in a larger supercell of 114 atoms at four k-points", "program": "Our DFT code, after the semilocal runs in VASP 6.6.1, with our own scripts for the search, the relaxations and the size correction", "known_error": "As it's run here, 20 levels of single acceptors were 0.53 eV from measured ones on average, or 122% of their mean depth, and mostly too deep. We count that as a miss. It gave no value for 4 more, which may be the harder ones. The tests of the method as it's run here weren't blind: the calculation, and our rules for which values count, were refined after results on those cases had been seen, though nothing was fitted to them."}, "values": {"host_band_gap_eV": 1.38, "stable_charges": [0, -1], "transition_levels": [{"charges": "0/-1", "above_valence_band_eV": 0.15, "below_conduction_band_eV": 1.23, "doubt": "Its hole may be widely spread, which in so small a cell makes it too deep"}]}}}, "agreement": "The functionals r²SCAN+rVV10, HSE06 and DD-RSH-CAM agree that this defect can turn negative (an acceptor level), and that it is stable at a charge of 0 and −1. A level counts here however deep it is, and needn't dope the crystal. The one level that can be compared is (0/−1): r²SCAN+rVV10, HSE06 and DD-RSH-CAM put it 6%, 9% and 11% of the way up their gaps, and differ by 5% of the gap. In r²SCAN+rVV10 it is taken as shallow, with a hydrogen-like model's depth. These results aren't independent: the hybrids start from r²SCAN+rVV10's structures and spins, or from each other's, and try no other charge, and r²SCAN+rVV10 takes HSE06's band edges.", "formation_energy_from_the_elements_in_mid_gap": {"about": "The guest comes from its element at 0 K, and any atom that it replaces returns to its own, so no compound limits their chemical potentials. The Fermi level is in the middle of HSE06's gap, and each method has its own lowest charge there. The elements have r²SCAN's structures and magnetic orders in each method, but for weak moments and moves worth under 0.05 eV, and any change that r²SCAN found in a larger supercell is added in each. Unless it's noted otherwise, the r²SCAN and rev-vdW-DF2 values are VASP's, shifted by our DFT code's difference from it on single points in r²SCAN. The HSE06 value comes from the same code and supercells as its levels, with no dispersion forces. The rev-vdW-DF2 value comes from single points in VASP on r²SCAN's structures and spins, at each charge within 0.5 eV of the lowest in r²SCAN. HSE06's and rev-vdW-DF2's formation energies haven't been checked against measurements.", "r²SCAN+rVV10": {"program": "VASP, shifted towards our DFT code", "charge": -1, "energy_eV": 1.07}, "HSE06": {"program": "our DFT code", "charge": -1, "energy_eV": 0.98, "by_charge_with_fermi_level_at_valence_band_top_eV": {"0": 1.57, "−1": 1.68}}, "rev-vdW-DF2": {"program": "VASP, shifted towards our DFT code", "charge": -1, "energy_eV": 1.0}, "agreement": {"on_the_sign": "they agree", "spread_eV": 0.09, "spread_as_percent_of_the_mean_size": 9}}, "explaining_quantities": {"about": "These are for the first supercell, and the charges that came out stable, except those whose energy is only an estimate. Each functional relaxes from the last one's structure, and stops once it's predicted to gain under 8 meV more (16 in r²SCAN, after its first step), so distances may be a few hundredths of an Å off its own minimum, or still the last one's. One k-point can split bonds that should be equal, by as much as 6% for a soft centre in a narrow gap, and so a splitting of that size doesn't show a real distortion. A guest's move off its site may be false too. Orbitals are Kohn–Sham ones at the supercell's one k-point, which misses the band edges, and count from that functional's own valence-band top with no correction for the cell's charge, so they aren't transition levels. The nearest atoms needn't all be bonded.", "host_band_edges_on_r²SCAN+rVV10's_structure_with_the_mean_potentials_aligned": {"r²SCAN+rVV10": {"valence_band_top_eV": 0.0, "conduction_band_bottom_eV": 0.98}, "HSE06": {"valence_band_top_eV": -0.24, "conduction_band_bottom_eV": 1.15}}, "host_static_permittivity_in_r²SCAN_principal_values": [6.8, 16.4, 16.4], "r²SCAN+rVV10": {"moments_and_shares": "within VASP's atomic spheres", "nearest_atoms_of_the_replaced_atom_Å": {"Mo": [2.52, 2.53, 2.53]}, "by_charge": {"-1": {"no_atom_moved_in_this_functional": true, "nearest_atoms_Å": {"Mo": [2.55, 2.56, 2.56]}, "guest_off_its_site_Å": 0.06, "largest_move_of_a_host_atom_Å": 0.02, "the_cell's_moment_μB": 0, "highest_filled_orbital": {"eV": 0.02, "percent_on_the_guest": 5}, "lowest_empty_orbital": {"eV": 1.3, "percent_on_the_guest": 0}}}}, "HSE06": {"moments_and_shares": "Hirshfeld's and Voronoi's, in our DFT code", "nearest_atoms_of_the_replaced_atom_Å": {"Mo": [2.51, 2.51, 2.52]}, "by_charge": {"0": {"no_atom_moved_in_this_functional": true, "nearest_atoms_Å": {"Mo": [2.51, 2.52, 2.53]}, "guest_off_its_site_Å": 0.05, "largest_move_of_a_host_atom_Å": 0.04, "the_cell's_moment_μB": 1, "moment_on_the_guest_μB": 0.1, "highest_filled_orbital": {"eV": -0.18, "percent_on_the_guest": 6}, "lowest_empty_orbital": {"eV": 0.27, "percent_on_the_guest": 10}}, "-1": {"no_atom_moved_in_this_functional": true, "nearest_atoms_Å": {"Mo": [2.54, 2.55, 2.55]}, "guest_off_its_site_Å": 0.06, "largest_move_of_a_host_atom_Å": 0.02, "the_cell's_moment_μB": 0, "highest_filled_orbital": {"eV": 0.02, "percent_on_the_guest": 8}, "lowest_empty_orbital": {"eV": 1.71, "percent_on_the_guest": 0}}}}, "DD-RSH-CAM": {"moments_and_shares": "Hirshfeld's and Voronoi's, in our DFT code", "nearest_atoms_of_the_replaced_atom_Å": {"Mo": [2.51, 2.52, 2.52]}, "by_charge": {"0": {"no_atom_moved_in_this_functional": true, "nearest_atoms_Å": {"Mo": [2.51, 2.53, 2.53]}, "guest_off_its_site_Å": 0.05, "largest_move_of_a_host_atom_Å": 0.04, "the_cell's_moment_μB": 1, "moment_on_the_guest_μB": 0.1, "highest_filled_orbital": {"eV": -0.16, "percent_on_the_guest": 7}, "lowest_empty_orbital": {"eV": 0.33, "percent_on_the_guest": 10}}, "-1": {"no_atom_moved_in_this_functional": true, "nearest_atoms_Å": {"Mo": [2.54, 2.55, 2.55]}, "guest_off_its_site_Å": 0.06, "largest_move_of_a_host_atom_Å": 0.02, "the_cell's_moment_μB": 0, "highest_filled_orbital": {"eV": 0.03, "percent_on_the_guest": 8}, "lowest_empty_orbital": {"eV": 1.7, "percent_on_the_guest": 0}}}}}, "structure": {"host": {"relaxed_in": "r²SCAN+rVV10", "relaxed_by": "our DFT code", "cell": {"a": 3.305, "c": 13.093}, "sites": [["Mo", "2c", "1/3", "2/3", 0.25], ["Se", "4f", "1/3", "2/3", 0.6234]], "starting_structure": "a calculated one from the Materials Project"}, "defect_in_r²SCAN+rVV10": {"supercell_vectors_Å": [[9.916, 0.0, 0.0], [4.958, 8.588, 0.0], [0.0, 0.0, 13.093]], "the_16_nearest_atoms_from_the_guest_by_charge_Å": {"-1": [["Mo", -1.64, -0.94, 1.71], ["Mo", 1.65, -0.94, 1.72], ["Mo", 0.0, 1.91, 1.72], ["Se", 3.29, 0.0, 0.05], ["Se", 1.64, 2.85, 0.05], ["Se", -1.65, -2.85, 0.05], ["Se", -3.29, 0.0, 0.05], ["Se", 1.65, -2.85, 0.06], ["Se", -1.65, 2.85, 0.06], ["Se", 0.0, 0.0, 3.37], ["Se", -1.65, -0.95, -3.17], ["Se", 1.66, -0.95, -3.17], ["Se", 0.0, 1.91, -3.17], ["Mo", 0.0, -3.82, 1.71], ["Mo", -3.31, 1.92, 1.71], ["Mo", 3.32, 1.92, 1.7]]}}}, "notes": {"on all the methods": ["Charges from +1 to −1 were calculated, in a supercell of 54 atoms whose images lie 9.9 Å apart. There, at one mean-value k-point, away from Γ, VASP relaxed 22 defect structures with PBEsol, and then, with r²SCAN+rVV10, the best at each charge that the defect held. A relaxation stops, often at its first step in the second functional, once it is predicted to gain under 4 meV more in the first or 8 meV in the second (16 after its first step), and that gain is counted. One that runs out of steps may have up to 50 meV left. The size correction (after Kumagai and Oba) uses a static permittivity of 6.8 to 16.4 by axis. That correction takes the crystal as uniform, and served for the search's comparisons of sites, structures and spins in PBEsol and r²SCAN+rVV10, and for relaxation energies. For the formation energies and levels it was then replaced, in each functional and supercell, by a like correction for a Gaussian charge in a stack of dielectric slabs, one for each layer, with 0.6 Å of vacuum between them and the same overall permittivities. That includes a dipole across the nearest gap between layers, whose size was matched to the far atoms' potentials. None of the tests against measurements used the slabs. Of the structures in PBEsol, 12 began from random distortions, at charges of +1, 0 and −1. Where PBEsol left other forms near the best there, the lowest few were relaxed in r²SCAN+rVV10 too. That stage found no clearly lower state that is counted.", "Each layer's mean position in its plane was held, since in a supercell one defect can make whole layers slide, as it couldn't in a large crystal.", "Only the nearest neighbours are listed, so longer bonds may be left out.", "Every value leaves out spin–orbit coupling, which in r²SCAN+rVV10 hardly changes the host's gap.", "The host was relaxed with its symmetry kept. On a coarser k-mesh that both codes took, VASP's gap with the supercell's PAW files differs from our DFT code's in HSE06 by −0.001 eV (−0.1%), and in DD-RSH-CAM by +0.014 eV (+1.0%).", "DD-RSH-CAM's share of exact exchange comes from the electronic permittivity in r²SCAN, and wasn't made self-consistent. Fitted to the screening in the random-phase approximation on r²SCAN's bands, its inverse range is 1.35 Å⁻¹.", "The search can still miss a lower structure. In 91 settled defects of a random sample, twelve further random starting structures at each charge that they held lowered the least energy at some Fermi level by over 0.1 eV in 11, in r²SCAN's first supercell. The median of those falls was 0.4 eV (17% of the gap), and the largest 1.9 eV. Counting unstable charges too, 27 of 424 states fell by over 0.1 eV. This record's values include no such further random structures.", "To scale any error here, 0.1 eV is 7.2% of this crystal's gap in HSE06. The tests and other runs of ours that the methods' notes cite mostly used earlier builds of the programs."], "on r²SCAN+rVV10": ["Aligned by the mean electrostatic potential, HSE06's valence-band top lies 0.24 eV below r²SCAN+rVV10's, and its conduction-band bottom 0.18 eV above r²SCAN+rVV10's, whose gap is 0.98 eV with the supercell's settings. Unless it is said below, a deep level stays put while those edges move, so its depth changes by that edge's shift.", "With r²SCAN+rVV10, VASP also relaxed the states that are stable or nearly so in a larger supercell, of 114 atoms whose images lie 14.4 Å apart, and corrected them likewise. That changed their energies by −0.02 eV at +1, +0.01 eV at 0 and +0.01 eV at −1. In that cell they and the perfect crystal were last relaxed with four k-points in place of one, which by itself changed their energies by up to 0.01 eV, except that a state with a trapped or a widely spread carrier kept one, and takes that change from a state without it. The results include those changes, while the structures are the first cell's. Any other charge takes the change of the nearest one that was repeated. Counting from the valence-band top, the first cell alone gave (0/−1) shallow, about 0.083 eV from the valence-band top by a hydrogen-like model.", "The level (0/−1) is shallow: no deeper state of its hole was found by a search that began in PBEsol, and a hydrogen-like model with a calculated band mass of 0.92 free-electron masses binds it by roughly 0.083 eV.", "At a charge of −1, it has 3 Mo at 2.56 Å, where Se had 3 Mo at 2.53 Å.", "With the Fermi level at the valence-band top, the formation energy is 1.29 eV at a charge of +1. By these runs that charge is never stable, and in a larger cell the defect may not keep it.", "With the Fermi level less than 0.31 eV below the conduction-band bottom its energy is below zero, so it would form until it had pushed the Fermi level back.", "The chemical potentials rest on energies at 0 K in r²SCAN+rVV10, by our DFT code, of the elements, the host and any competing phases, each relaxed within its symmetry and searched for lower magnetic states in small cells. Those phases were picked from lists of known and predicted crystals by earlier calculations and learned potentials' estimates, so one may have been missed. Unmeasured cells that seem to be only the host with a little of the guest weren't counted.", "The formation energy depends only on the difference between the two chemical potentials, and other pairs may give the same."], "on HSE06": ["Our DFT code then relaxed the perfect cell and three of the defect's structures in HSE06, on the same lattice but without dispersion forces. The perfect cell's atoms moved by up to 0.02 Å, which gained 0.16 eV, and the defect's structures were given the same moves beforehand. The valence-band top and the gap of 1.41 eV are HSE06's by our DFT code for the crystal's own cell, whose atoms were relaxed likewise, but on a k-mesh and with its symmetry kept. That widened the gap by 0.02 eV.", "A carrier is widely spread in the hybrid. In so small a cell such a hole's exchange with itself and the size correction tend to make its level too deep, and it may really be shallow.", "At each structure's end our DFT code searched for a lower electronic state, with the net spin free. The atoms were held in that search, so it can miss a state that is lower only once they have moved. For the states that count it found none more than 0.03 eV lower.", "With r²SCAN+rVV10, VASP also relaxed the states that are stable or nearly so in a larger supercell, of 114 atoms whose images lie 14.4 Å apart, and corrected them likewise. That changed their energies by −0.02 eV at +1, +0.01 eV at 0 and +0.01 eV at −1. In that cell they and the perfect crystal were last relaxed with four k-points in place of one, which by itself changed their energies by up to 0.01 eV, except that a state with a trapped or a widely spread carrier kept one, and takes that change from a state without it. HSE06 wasn't run in that cell, and its energies at those charges are given the same changes. Any other charge takes the change of the nearest one that was repeated.", "As the Fermi level rises through the gap, the defect's charge goes from 0 to −1. (0/−1) lies 0.12 eV above the valence-band top and 1.30 eV below the conduction-band bottom. No positive state was found to be stable in the gap (though the crossing (+1/0) lies only 0.11 eV inside the valence band).", "Counting from the valence-band top, the study from r²SCAN+rVV10's energies, in HSE06's gap of 1.39 eV on r²SCAN's structure, has (0/−1) shallow, about 0.083 eV from the valence-band top by a hydrogen-like model.", "At a charge of −1, it has 3 Mo at 2.54 Å, where Se had 3 Mo at 2.51 Å. At a charge of 0, with one unpaired electron and 58% of the atoms' spin on one As and six Mo, it has 3 Mo at 2.52 Å, where Se had 3 Mo at 2.51 Å.", "The defect's own relaxation in HSE06 gained 0.00 eV at +1, 0.00 eV at 0 and 0.00 eV at −1. At a charge of 0 a carrier has a wide orbital, which in so small a cell gains up to 0.12 eV too much by exchange with itself, so it may be bound that much less."], "on DD-RSH-CAM": ["Our DFT code then relaxed the perfect cell and three of the defect's structures in DD-RSH-CAM, on the same lattice but without dispersion forces. The perfect cell's atoms moved by up to 0.02 Å, which gained 0.14 eV, and the defect's structures were given the same moves beforehand. The valence-band top and the gap of 1.38 eV are DD-RSH-CAM's by our DFT code for the crystal's own cell, whose atoms were relaxed likewise, but on a k-mesh and with its symmetry kept. That widened the gap by 0.02 eV. DD-RSH-CAM's share of exact exchange falls from 100% at short range to 8% at long range, which is the inverse of the crystal's electronic permittivity, and is half way between at 0.4 Å. Where a band edge is made of d levels whose shell isn't full, DD-RSH-CAM's gap can be far too wide: by 1 to 3 eV in the monoxides from MnO to NiO (Liu et al., 2020, J. Phys.: Condens. Matter 32, 015502). In our tests it is 0.7 eV too wide in TiO₂, whose shell is empty, and in LiCoO₂, whose cobalt has no moment, it is 6.5 eV where HSE06 gives 4.2.", "A carrier is widely spread in the hybrid. In so small a cell such a hole's exchange with itself and the size correction tend to make its level too deep, and it may really be shallow.", "At each structure's end our DFT code searched for a lower electronic state, with the net spin free. The atoms were held in that search, so it can miss a state that is lower only once they have moved. For the states that count it found none more than 0.03 eV lower.", "With r²SCAN+rVV10, VASP also relaxed the states that are stable or nearly so in a larger supercell, of 114 atoms whose images lie 14.4 Å apart, and corrected them likewise. That changed their energies by −0.02 eV at +1, +0.01 eV at 0 and +0.01 eV at −1. In that cell they and the perfect crystal were last relaxed with four k-points in place of one, which by itself changed their energies by up to 0.01 eV, except that a state with a trapped or a widely spread carrier kept one, and takes that change from a state without it. DD-RSH-CAM wasn't run in that cell, and its energies at those charges are given the same changes. Any other charge takes the change of the nearest one that was repeated.", "As the Fermi level rises through the gap, the defect's charge goes from 0 to −1. (0/−1) lies 0.15 eV above the valence-band top and 1.23 eV below the conduction-band bottom. No positive state was found to be stable in the gap (though the crossing (+1/0) lies only 0.06 eV inside the valence band).", "Counting from the valence-band top, the study from r²SCAN+rVV10's energies, in HSE06's gap of 1.4 eV, has (0/−1) shallow, about 0.083 eV from the valence-band top by a hydrogen-like model.", "At a charge of −1, it has 3 Mo at 2.54 Å, where Se had 3 Mo at 2.51 Å. At a charge of 0, with one unpaired electron and 58% of the atoms' spin on six Mo and one As, it has 3 Mo at 2.52 Å, where Se had 3 Mo at 2.51 Å.", "The defect's own relaxation in DD-RSH-CAM gained 0.00 eV at +1, 0.00 eV at 0 and 0.00 eV at −1. At a charge of 0 a carrier has a wide orbital, which in so small a cell gains up to 0.14 eV too much by exchange with itself, so it may be bound that much less.", "The following capture's numbers are only for information, and aren't settled, since a carrier has a wide orbital, which so small a cell confines. At a charge of 0 the defect can capture an electron from the conduction-band bottom, which frees 1.23 eV. The atoms then move, by 1.6 amu^½ Å in mass-weighted distance, and give 0.03 eV to phonons, so the emission peaks at 1.20 eV. They relax too little within the cell for the phonons' energy to be told from noise, but by a classical estimate the band is 0.09 eV wide at half its height at 300 K. As it came, that energy is 31 meV, for a Huang–Rhys factor of 0.9, which is only for information. The two states' parabolas cross 13.1 eV up, which is the classical barrier to capture without light. Any error in DD-RSH-CAM's gap passes into these energies."]}, "run_times": ["HSE06 single point, with a search for lower states, in our DFT code (54 atoms): 351 s on 8 vCPUs (AMD EPYC).", "HSE06 relaxation, with a search for lower states, in our DFT code, 4 runs (54 atoms): 194 to 1,169 s each on 8 vCPUs (AMD EPYC, Intel Xeon).", "HSE06 band edges of the host in our DFT code (6 atoms): 7 s on 16 vCPUs (AMD EPYC).", "HSE06 relaxation of the host's own cell in our DFT code (6 atoms): 10 s on 8 vCPUs (AMD EPYC).", "HSE06 band edges of the host in our DFT code (6 atoms): 25 s on 8 vCPUs (Intel Xeon).", "DD-RSH-CAM single point, with a search for lower states, in our DFT code, 2 runs (54 atoms): 367 to 487 s each on 8 vCPUs (AMD EPYC, Intel Xeon).", "DD-RSH-CAM relaxation, with a search for lower states, in our DFT code, 4 runs (54 atoms): 278 to 2,744 s each on 8 vCPUs (AMD EPYC, Intel Xeon).", "DD-RSH-CAM band edges of the host in our DFT code (6 atoms): 7 s on 16 vCPUs (AMD EPYC).", "DD-RSH-CAM relaxation of the host's own cell in our DFT code (6 atoms): 13 s on 8 vCPUs (AMD EPYC).", "DD-RSH-CAM band edges of the host in our DFT code (6 atoms): 30 s on 8 vCPUs (Intel Xeon).", "HSE06 single point of a reference in our DFT code, 2 runs (2 to 3 atoms): 17 to 28 s each on 8 vCPUs (AMD EPYC).", "r²SCAN+rVV10 single point, with a search for lower states, in our DFT code, 2 runs (54 atoms): 124 to 147 s each on 8 vCPUs (AMD EPYC, Intel Xeon).", "r²SCAN+rVV10 single point of a reference in our DFT code, 2 runs (2 to 3 atoms): 3 to 7 s each on 8 vCPUs (AMD EPYC, Intel Xeon)."]}